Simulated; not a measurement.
{"formula": "SiAs4Se8", "space_group": "F-43m", "property": "point defect", "of": {"defect": "Se on As's site"}, "method": {"name": "HSE06 supercell at one k-point, with the atoms held where r²SCAN+rVV10 left them after a search in PBEsol, and corrected for its size", "program": "VASP 6.6.1, with our DFT code for the band gap and the permittivities, our DFT code for the step to the valence-band top, and pydefect 0.10.1 for the correction", "known_error": "This sort of defect wasn't checked systematically, but donors' levels deeper than 0.1 eV were 0.3 eV from measured ones on average, and anion vacancies' 0.5 eV. Any check of this hybrid's levels against measurement, here or in the notes, used r²SCAN's step from the supercell's highest filled level to the valence-band top. None was repeated with the hybrid's own step, which is used here. That step is calculated in our DFT code, and is taken to be the same in VASP."}, "notes": ["Charges from +1 to −1 were calculated, in a supercell of 52 atoms whose images lie 10.9 Å apart. There, at one mean-value k-point, away from Γ, VASP relaxed twelve defect structures with PBEsol, and then, with r²SCAN+rVV10, the best at each charge that the defect held. A relaxation stops, often at its first step in the second functional, once it is predicted to gain under 4 meV more in the first or 8 meV in the second, and that gain is counted. One that runs out of steps may have up to 50 meV left. The size correction (after Kumagai and Oba) uses a static permittivity of 28.", "Only the nearest neighbours are listed, so longer bonds may be left out."], "caution": "Some of these results are doubtful; see the notes after them.", "values": {"host_band_gap_eV": 1.03, "stable_charges": [1, 0, -1], "transition_levels": [{"charges": "+1/0", "above_valence_band_eV": 0.63, "below_conduction_band_eV": 0.4}, {"charges": "0/-1", "above_valence_band_eV": 0.78, "below_conduction_band_eV": 0.25}]}, "structure": {"cell": {"a": 10.911}, "sites": [["Si", "4a", 0, 0, 0], ["As", "16e", 0.3853, 0.3853, 0.3853], ["Se", "16e", 0.1207, 0.1207, 0.1207], ["Se", "16e", 0.6193, 0.6193, 0.6193]], "relaxed_in": "r²SCAN+rVV10", "starting_structure": "a calculated one from the Open Quantum Materials Database"}, "ground_state": {"method": "r²SCAN+rVV10", "program": "our DFT code", "energy_above_hull_meV_per_atom": 49, "magnetic_order": "none"}, "notes_on_the_results": {"notes": ["VASP then ran HSE06 on four of the defect's structures and on the perfect cell, with the atoms held. Those are the states that were stable in r²SCAN or might become so, and the hybrid hasn't tested any other charge. The valence-band top is the perfect cell's highest level, moved by HSE06's own step from its k-point to the true top, and the gap of 1.0 eV is HSE06's by our DFT code. The step from the perfect cell's highest filled level to the valence-band top is 0.39 eV, by two HSE06 runs in our DFT code on r²SCAN+rVV10's structures: the perfect supercell at its one k-point, and the crystal's own cell on a k-mesh. Having only one k-point shifts that level, usually downwards through the exact exchange, and counting the step from it cancels that error.", "As the Fermi level rises through the gap, the defect's charge goes from +1 to 0, then −1. (+1/0) lies 0.63 eV above the valence-band top and 0.40 eV below the conduction-band bottom. (0/−1) lies 0.78 eV above the valence-band top and 0.25 eV below the conduction-band bottom.", "Counting from the valence-band top, the study from r²SCAN+rVV10's energies, in the same gap, has (+1/0) at 0.61 eV; (0/−1) at 0.78 eV.", "At a charge of +1, it has 6 Se at 2.52 to 2.92 Å, where As had 6 Se at 2.56 to 2.89 Å. At a charge of 0, with one unpaired electron and 61% of the atoms' spin on two Se, it has 5 Se at 2.46 to 2.99 Å, where As had 6 Se at 2.56 to 2.89 Å (of which 1 Se is now 3.09 Å away). At a charge of −1, it has 3 Se at 2.39 to 2.87 Å, where As had 6 Se at 2.56 to 2.89 Å (of which 3 Se are now 3.40 to 3.51 Å away), and lies 1.0 Å off the site.", "The charge 0 is stable by only 0.08 eV, which is within this method's error, so it may not be stable at all.", "The remaining notes are on the crystal's structure and ground state.", "At its size, the gap in r²SCAN+rVV10 is typically 20 to 40% too narrow, by our tests, and can be under half the real one."]}, "run_times": {"this_property": ["Our DFT code, r²SCAN single point, 2 runs (13 atoms): 17 s (5×5×5 k-mesh) and 18 s (3×3×3 k-mesh) on 4 vCPUs (Intel Xeon Platinum 8259CL).", "Our DFT code, r²SCAN single point with band energies, 2 runs (13 atoms, 4×4×4 k-mesh): 17 s (bands at 21 k-points) and 30 s (bands at 34 k-points) on 4 vCPUs.", "Our DFT code, HSE06 single point (13 atoms, 4×4×4 k-mesh): 64 s on 16 vCPUs (AMD EPYC).", "Our DFT code, r²SCAN single point with band energies (13 atoms, 4×4×4 k-mesh, bands at 4 k-points): 14 s on 4 vCPUs (AMD EPYC).", "Our DFT code, r²SCAN DFPT Γ-point phonons, permittivity and Born charges with their ground state (13 atoms, 4×4×4 k-mesh, 6×6×6 k-mesh for the density and further k-points of its own for the field's response): 80 s on 16 vCPUs (AMD EPYC).", "pydefect, finite-size charge corrections, 21 runs: 2 to 4 s each on 4 vCPUs, summing to 49 s.", "Our DFT code, HSE06 single point of the perfect supercell for the step to the valence-band top (52 atoms, 1 k-point): 60 s on 16 vCPUs (Intel Xeon).", "Our DFT code, HSE06 single point with band edges for the step to the valence-band top (13 atoms, 80 k-points): 2.1 min on 16 vCPUs (Intel Xeon).", "Its runs, timed or not, include those on the perfect crystal, and the semilocal search for the defect's structures."]}}